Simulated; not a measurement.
{"material": "amorphous Sn₆₆Ga₃₄ oxide", "family": "amorphous oxide semiconductors", "design": {"base": "Sn", "second": "Ga", "second_percent": 34, "third": null, "third_percent": 0, "fourth": null, "fourth_percent": 0}, "nominal_atomic_percent": {"Ga": 12.01, "O": 64.66, "Sn": 23.32}, "method": "One cell of this glass, which learned potentials quenched from the melt and DFT then relaxed. One cell's values scatter about the glass's. Springs kept the hot anions from pairing. So fast a quench leaves more disorder than a real glass has, and the composition may really crystallise or unmix. VASP then calculated the cells in r²SCAN+rVV10 at one k-point, without spin. A cell counts as relaxed if no force is over 0.15 eV/Å. A learned potential proposes how the ions follow a strain or a field, and directions in which it slides are pinned. That can leave one cell's modulus a fifth too high. The moduli are Voigt's averages, an upper bound. Neighbours are counted within 1.32 times the cation's usual distance to its three nearest anions, and their means are over the cations. The mean bond length averages each kind of bond's median. The formation energy is from the elements' crystals and molecules, whose runs had their own cutoff and k-meshes, with no correction. The electrons' responses are plain r²SCAN's. ε∞ is from our DFT code, by perturbation theory on a 3×3×3 mesh, with the cells as VASP had relaxed them. The ions' part of κ is VASP's, with Born charges from a finite field at one k-point. The spectrum is VASP's, of independent electrons on a 3×3×3 mesh, with the empty bands raised by HSE06's shift. Tauc's line is fitted where α is 30,000 to 200,000 per cm, and no gap is given where it ends well below the cells' lowest transitions. The index is at 633 nm, from our DFT code's ε∞, with that spectrum's dispersion.", "check_against_measurements": {"summary": "Against measurements on dense films and bulk glasses of oxides and oxynitrides, this method's mean error, and its root-mean-square error in a change, were: density 1% low and 5% (45 cases); Young's modulus 18% low and 21% (29 cases); index 1% high and 3% (34 cases); dielectric constant κ 3% low and 37% (76 cases); Tauc gap 13% low and 23% (31 cases, and 1 with no value). Over amorphous materials of all sorts, they were 1% high and 2% for 50 bond lengths, and 1% high and 13% for 53 coordination numbers. No formation energy or thermal conductivity was compared. Those cases had ε∞ from VASP's finite field at one k-point, so the index and κ with our DFT code's ε∞ haven't been compared with measurements.", "properties": {"density": {"bar": "met", "least_change_taken_as_resolved": "12%"}, "Young's modulus": {"bar": "missed, with an error in a change of 21% (23% among films), against a bar of 11% and 64% for predicting no change", "least_change_taken_as_resolved": "26%"}, "refractive index": {"bar": "missed, with an error in a change of 4.1% among films, against a bar of 3.5% and 19% for predicting no change", "least_change_taken_as_resolved": "7%"}, "dielectric constant κ": {"bar": "missed, with an error in a change of 37% (45% among films), against a bar of 15% and 90% for predicting no change", "least_change_taken_as_resolved": "57%"}, "mean bond length": {"bar": "missed, with an error in a change of 2.7% among films, against a bar of 2% and 22% for predicting no change", "least_change_taken_as_resolved": "4%"}, "mean coordination number": {"bar": "missed, with an error in a change of 13% (15% among films), against a bar of 10% and 69% for predicting no change", "least_change_taken_as_resolved": "17%"}}}, "atoms_in_the_cell": {"Ga": 12, "O": 64, "Sn": 23}, "density_g_per_cm3": 6.301, "youngs_modulus_gpa": 132.164, "mean_coordination": 5.6, "mean_bond_length_angstrom": 2.026, "formation_energy_ev_per_atom": -1.828, "static_dielectric_constant": 15.742, "refractive_index": 2.082, "bulk_modulus_gpa": 113.433, "shear_modulus_gpa": 50.606, "electronic_dielectric_constant": 4.15, "hse06_gap_between_levels_at_gamma_ev": 2.518, "failures": [], "structure_from_the_learned_potential": {"cubic_cell_side_angstrom": 10.662, "positions_angstrom": {"Ga": [[0.44, 4.972, 2.339], [8.888, 9.708, 6.928], [9.221, 5.013, 7.615], [3.866, 9.167, 6.349], [0.118, 8.397, 1.227], [4.601, 1.707, 4.295], [7.877, 4.62, 4.675], [1.017, 0.818, 6.454], [2.935, 8.643, 0.17], [9.997, 10.572, 10.128], [1.562, 3.45, 4.366], [1.112, 8.818, 8.587]], "O": [[4.413, 7.722, 7.544], [6.687, 4.907, 3.135], [5.413, 1.889, 2.64], [1.173, 5.258, 4.065], [0.068, 1.741, 0.158], [4.758, 8.51, 3.255], [6.489, 2.508, 8.261], [1.108, 1.514, 8.2], [1.771, 4.986, 8.952], [9.625, 6.296, 8.962], [10.597, 6.599, 1.474], [10.28, 9.816, 8.336], [4.878, 0.119, 8.041], [8.107, 2.927, 1.576], [10.516, 7.878, 5.121], [7.746, 4.302, 10.185], [6.804, 0.751, 4.64], [8.122, 2.8, 4.468], [6.156, 1.28, 0.134], [2.173, 8.369, 1.882], [6.714, 9.075, 9.931], [10.077, 0.141, 5.929], [7.648, 0.405, 7.27], [2.881, 0.756, 2.248], [1.823, 4.95, 0.953], [3.227, 1.804, 10.282], [7.946, 6.337, 5.582], [6.909, 6.127, 8.513], [1.183, 10.622, 3.786], [9.329, 8.856, 10.615], [5.277, 6.811, 1.405], [0.115, 5.135, 6.61], [3.546, 6.922, 10.146], [4.454, 9.647, 0.765], [6.892, 10.15, 2.317], [9.97, 3.579, 8.623], [4.177, 10.598, 4.635], [9.459, 0.854, 2.824], [5.332, 5.797, 5.439], [1.646, 7.493, 7.469], [0.585, 10.164, 0.866], [0.791, 3.032, 2.768], [7.712, 6.885, 0.73], [9.174, 5.384, 3.302], [2.493, 10.415, 6.83], [8.315, 9.205, 5.009], [0.822, 2.571, 5.796], [7.947, 4.079, 6.616], [2.688, 5.378, 6.384], [2.503, 9.744, 9.382], [5.541, 2.732, 5.601], [9.648, 8.633, 2.744], [3.724, 5.39, 2.962], [4.944, 4.201, 0.144], [3.336, 3.079, 4.546], [1.088, 7.763, 10.148], [9.923, 4.451, 0.739], [3.13, 2.819, 7.395], [4.673, 4.954, 7.939], [5.712, 8.78, 5.884], [7.956, 8.267, 7.604], [7.013, 7.649, 3.327], [2.724, 8.212, 5.039], [8.517, 0.979, 9.741]], "Sn": [[9.134, 2.81, 10.365], [4.425, 1.085, 0.991], [3.163, 6.336, 8.24], [0.462, 5.809, 10.301], [0.838, 1.19, 1.949], [2.913, 9.482, 3.386], [6.049, 4.245, 9.187], [8.159, 7.615, 9.533], [7.5, 1.563, 2.856], [1.321, 6.649, 5.586], [3.102, 0.935, 8.524], [5.306, 6.431, 3.457], [4.199, 4.088, 6.139], [6.324, 7.084, 6.819], [1.162, 3.53, 7.633], [9.962, 10.056, 4.085], [3.737, 5.499, 0.98], [6.34, 9.518, 4.186], [8.89, 7.301, 4.067], [7.32, 2.138, 6.3], [6.193, 8.579, 1.178], [7.961, 5.018, 1.51], [6.582, 0.461, 9.069]]}}, "structure_relaxed_by_dft": {"cubic_cell_side_angstrom": 10.656, "positions_angstrom": {"Ga": [[0.436, 4.968, 2.336], [8.88, 9.699, 6.913], [9.183, 5.039, 7.608], [3.883, 9.184, 6.372], [0.117, 8.4, 1.217], [4.585, 1.703, 4.286], [7.884, 4.607, 4.666], [0.996, 0.823, 6.455], [2.933, 8.638, 0.177], [10.008, 10.586, 10.105], [1.555, 3.467, 4.369], [1.126, 8.826, 8.568]], "O": [[4.426, 7.712, 7.557], [6.678, 4.9, 3.13], [5.417, 1.883, 2.634], [1.17, 5.276, 4.061], [0.069, 1.754, 0.166], [4.757, 8.504, 3.262], [6.475, 2.497, 8.242], [1.09, 1.522, 8.209], [1.768, 4.981, 8.948], [9.628, 6.303, 8.973], [10.584, 6.599, 1.473], [10.276, 9.815, 8.309], [4.861, 0.108, 8.01], [8.105, 2.92, 1.572], [10.51, 7.887, 5.127], [7.729, 4.301, 10.183], [6.798, 0.743, 4.637], [8.132, 2.779, 4.451], [6.138, 1.288, 0.111], [2.177, 8.351, 1.895], [6.704, 9.07, 9.91], [10.04, 0.178, 5.914], [7.636, 0.398, 7.26], [2.886, 0.771, 2.269], [1.828, 4.943, 0.956], [3.228, 1.804, 10.277], [7.952, 6.332, 5.583], [6.943, 6.086, 8.484], [1.185, 10.604, 3.792], [9.325, 8.868, 10.604], [5.271, 6.808, 1.41], [0.103, 5.15, 6.607], [3.549, 6.913, 10.146], [4.46, 9.641, 0.777], [6.895, 10.142, 2.311], [9.937, 3.581, 8.605], [4.167, 10.586, 4.657], [9.46, 0.842, 2.81], [5.334, 5.785, 5.442], [1.654, 7.485, 7.465], [0.615, 10.165, 0.854], [0.791, 3.031, 2.765], [7.701, 6.886, 0.723], [9.173, 5.375, 3.298], [2.465, 10.399, 6.836], [8.309, 9.195, 5.006], [0.811, 2.584, 5.798], [7.939, 4.061, 6.598], [2.689, 5.372, 6.379], [2.515, 9.75, 9.379], [5.535, 2.719, 5.601], [9.648, 8.628, 2.742], [3.719, 5.377, 2.97], [4.936, 4.185, 0.155], [3.33, 3.079, 4.546], [1.097, 7.766, 10.142], [9.915, 4.451, 0.73], [3.121, 2.823, 7.401], [4.677, 4.949, 7.939], [5.721, 8.765, 5.883], [7.951, 8.254, 7.6], [7.013, 7.64, 3.33], [2.727, 8.2, 5.049], [8.505, 0.984, 9.73]], "Sn": [[9.124, 2.814, 10.353], [4.421, 1.08, 0.995], [3.166, 6.328, 8.239], [0.47, 5.81, 10.299], [0.842, 1.191, 1.95], [2.911, 9.465, 3.403], [6.038, 4.219, 9.186], [8.164, 7.618, 9.527], [7.502, 1.552, 2.848], [1.321, 6.653, 5.59], [3.092, 0.945, 8.513], [5.3, 6.426, 3.465], [4.198, 4.079, 6.142], [6.327, 7.07, 6.816], [1.136, 3.537, 7.63], [9.958, 10.047, 4.085], [3.737, 5.496, 0.988], [6.342, 9.508, 4.186], [8.892, 7.294, 4.062], [7.317, 2.126, 6.283], [6.201, 8.571, 1.171], [7.955, 5.016, 1.509], [6.571, 0.453, 9.048]]}}, "run_times": ["r²SCAN response to a field in our DFT code, 4 runs (99 to 102 atoms): 26 to 29 s each on one H100."]}